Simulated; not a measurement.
{"formula": "BaIrF6", "space_group": "R-3m", "property": "a calculation that gave no result", "of": {"calculation": "magnetocrystalline anisotropy", "settings": {"functional": "r2SCAN", "self-consistent": false}}, "method": {"name": "magnetocrystalline anisotropy, for the crystal as relaxed in r²SCAN", "program": "dft"}, "notes": ["The remaining notes are on the crystal's structure and ground state.", "The magnetic orders were compared without spin–orbit coupling, which is strong on Ir, and can change which is lowest.", "r²SCAN can choose the wrong magnetic order, or give one to a crystal that really has none."], "caution": "The crystal's structure or ground state is in some doubt; see the notes after the results.", "structure": {"cell": {"a": 7.487, "c": 7.287}, "sites": [["Ba", "3a", 0, 0, 0], ["Ir", "3b", 0, 0, 0.5], ["F", "18h", 0.1174, 0.8826, 0.666]], "relaxed_in": "r²SCAN", "starting_structure": "a calculated one from the Alexandria database"}, "ground_state": {"method": "r²SCAN", "program": "dft", "energy_above_hull_meV_per_atom": 0, "magnetic_order": "ferromagnetic", "kind_of_order_is_decided_in_this_method": false}, "notes_on_the_results": {"notes": ["The anisotropy is not settled, since second variation couldn't be solved, and self-consistent runs alone aren't made for an order of so low a symmetry. The finest k-mesh has 147 points, with a smearing of 0.05 eV.", "The remaining notes are on the crystal's structure and ground state.", "The magnetic order is undecided, since the lowest states are too close to rank with confidence.", "A distortion to a lower symmetry strains the crystal by up to 2.7% and shifts atoms by up to 0.01 Å, which is averaged out in the structure that is given.", "Without a U, the gap in r²SCAN of a compound with moments on an open d shell can be several times too narrow."]}, "run_times": {"this_calculation": ["r²SCAN single point with force-theorem magnetic anisotropy, stopped by an error (8 atoms, 147 k-points, spin-polarised): 18 s on 16 vCPUs (AMD EPYC).", "r²SCAN single point (8 atoms, 147 k-points, spin-polarised): 26 s on 4 vCPUs (AMD EPYC).", "pymatgen, Ewald sums of magnetic dipoles: 1 s on 4 vCPUs (AMD EPYC).", "Together these used 6.6 vCPU-minutes."]}}